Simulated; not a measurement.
{"formula": "PbNiF6", "space_group": "R-3", "property": "infrared spectrum", "method": {"name": "r²SCAN+U (U = 2.4 eV on Ni), from the harmonic vibrations at Γ and the Born charges, with those charges from Berry phases, and with the electronic permittivity in HSE06", "program": "dft", "known_error": "In our tests of r²SCAN on 200 measured infrared and Raman lines of 41 crystals, half of the frequencies were within 1.6% and nine in ten within 7%, soft ones worst, but no intensity was compared with a measurement; none of those tests was on a magnet."}, "notes": ["In our tests HSE06's electronic permittivity was 5% below the measured one in MnO, and 7 to 25% below PBEsol+U's in four oxides.", "By symmetry, the optical modes are 3Ag + 3Eg, seen in Raman spectra alone; and 4Au + 4Eu, seen in infrared spectra alone.", "Only a few kinds of bond are examined in naming a mode's motion, so it may also stretch others.", "The magnetic order has less symmetry than the atoms, and the modes are averaged over its domains, so any splitting that it causes is left out.", "The lines are at their harmonic, transverse frequencies. Stability away from Γ wasn't calculated. Intensities are areas, averaged over directions and for a mole of the formula as it's written. A relative one has the largest as 100, and is null where symmetry forbids the line. Brackets give the direction of the field that is absorbed. Only the main shares of the kinetic energy are given.", "The values leave out spin–orbit coupling.", "The remaining notes are on the crystal's structure and ground state.", "In our tests on five chlorides and bromides, the gap in r²SCAN with a U was up to 1.5 eV too narrow. We have tested no fluoride, whose gap may be several eV too narrow.", "r²SCAN+U can choose the wrong magnetic order, or give one to a crystal that really has none."], "values": {"infrared_active_lines": 8, "strongest_line_cm-1": 497, "its_intensity_km_per_mol": 646, "total_intensity_km_per_mol": 1706, "highest_polar_longitudinal_frequency_cm-1": 570, "lines": [{"frequency_cm-1": 131, "symmetry": "Eu (⊥ c)", "relative_intensity": 14, "raman_active": false, "kinetic_energy": "F 89%"}, {"frequency_cm-1": 136, "symmetry": "Eg", "relative_intensity": null, "raman_active": true, "kinetic_energy": "F 100%"}, {"frequency_cm-1": 154, "symmetry": "Au (∥ c)", "relative_intensity": 17, "raman_active": false, "kinetic_energy": "F 72%, Pb 27%"}, {"frequency_cm-1": 168, "symmetry": "Eu (⊥ c)", "relative_intensity": 9, "raman_active": false, "kinetic_energy": "F 43%, Ni 37%, Pb 21%"}, {"frequency_cm-1": 193, "symmetry": "Au (∥ c)", "relative_intensity": 7, "raman_active": false, "kinetic_energy": "F 60%, Ni 38%"}, {"frequency_cm-1": 232, "symmetry": "Ag", "relative_intensity": null, "raman_active": true, "kinetic_energy": "F 100%"}, {"frequency_cm-1": 240, "symmetry": "Ag", "relative_intensity": null, "raman_active": true, "kinetic_energy": "F 100%"}, {"frequency_cm-1": 271, "symmetry": "Eg", "relative_intensity": null, "raman_active": true, "kinetic_energy": "F 100%"}, {"frequency_cm-1": 316, "symmetry": "Eu (⊥ c)", "relative_intensity": 47, "raman_active": false, "kinetic_energy": "F 47%, Ni 45%", "motion": "stretches Ni–F"}, {"frequency_cm-1": 319, "symmetry": "Au (∥ c)", "relative_intensity": 5, "raman_active": false, "kinetic_energy": "F 48%, Ni 42%", "motion": "stretches Ni–F"}, {"frequency_cm-1": 418, "symmetry": "Eg", "relative_intensity": null, "raman_active": true, "kinetic_energy": "F 100%", "motion": "stretches Pb–F"}, {"frequency_cm-1": 490, "symmetry": "Au (∥ c)", "relative_intensity": 66, "raman_active": false, "kinetic_energy": "F 90%", "motion": "stretches Pb–F and Ni–F"}, {"frequency_cm-1": 497, "symmetry": "Eu (⊥ c)", "relative_intensity": 100, "raman_active": false, "kinetic_energy": "F 91%", "motion": "stretches Pb–F and Ni–F"}, {"frequency_cm-1": 535, "symmetry": "Ag", "relative_intensity": null, "raman_active": true, "kinetic_energy": "F 100%", "motion": "stretches Pb–F and Ni–F"}]}, "structure": {"cell": {"a": 5.115, "c": 14.218}, "sites": [["Pb", "3a", 0, 0, 0], ["Ni", "3b", 0, 0, 0.5], ["F", "18f", 0.0096, 0.3573, 0.2485]], "relaxed_in": "r²SCAN+U (U = 2.4 eV on Ni)", "starting_structure": "a measured one from the Crystallography Open Database"}, "ground_state": {"method": "r²SCAN+U", "program": "dft", "energy_above_hull_meV_per_atom": 0, "magnetic_order": "antiferromagnetic"}, "notes_on_the_results": {"notes": ["The Born charges, as means over directions and each element's atoms, are 3.91 for Pb, 2.29 for Ni and −1.03 for F. A line's dipole needn't follow from the mean Born charges, since their principal values run from −1.75 to −0.63 for F."]}, "run_times": {"this_property": ["r²SCAN+U finite-difference Γ-point phonons with their ground state (16 atoms, 72 k-points, spin-polarised): 8.5 min on 16 vCPUs (AMD EPYC).", "r²SCAN+U single point with Berry-phase polarisation, 25 runs (16 atoms, 144 k-points, spin-polarised): 23 to 36 s each on 16 vCPUs (AMD EPYC), summing to 13 min.", "HSE06 single point (16 atoms, 24 k-points, spin-polarised): 34 s on 16 vCPUs (AMD EPYC).", "HSE06 DFPT permittivity and Born charges with their ground state (16 atoms, 24 k-points, further k-points of its own for the field's response, spin-polarised): 2.3 min on 32 vCPUs (AMD EPYC).", "Together these used 7.1 vCPU-hours."]}}